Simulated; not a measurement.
{"formula": "RbBaPuBr6", "space_group": "P-31c", "property": "magnetic ground state among collinear orders", "method": {"name": "r²SCAN+U (U = 1 eV on Pu)", "program": "dft", "known_error": "Our tests don't give its error for the magnetic order of a compound of Np or Pu, and it can choose the wrong order, or give one to a crystal that really has none."}, "notes": ["The moments are spins alone, and a site's is that within a sphere whose radius is about 0.4 of its atom's shortest bond.", "The values with spin–orbit coupling rest on a further run, with no atom moved and the spins started along c. All the others leave it out. A small change in an actinide's spin doesn't show that the coupling matters little.", "The moments on plutonium are the spins alone, without the orbital moment, which opposes the spin and is usually as large or larger. The real moments on plutonium, and their order, may be quite different, or they may vanish. With five 5f electrons plutonium's real moment is about 1 μB at most, and with six it is zero, so a larger spin here doesn't mean a larger real moment.", "With spin–orbit coupling a gap in r²SCAN+U is usually too narrow, so it needn't be nearer the real one than the gap without."], "caution": "Some of these results are doubtful; see the notes after them.", "values": {"magnetic_order": "ferromagnetic", "kind_of_order_is_decided_in_this_method": false, "net_moment_μB_per_formula_unit": 5.0, "magnetisation_T": 0.15, "site_moments_μB": {"Pu": 4.81}, "with_spin_orbit": {"sizes_of_spin_moments_μB": {"Pu": 4.65}, "net_spin_moment_μB_per_formula_unit": 4.86}, "without_it_on_the_same_k_points": {"sizes_of_spin_moments_μB": {"Pu": 4.81}, "net_spin_moment_μB_per_formula_unit": 5.0}}, "structure": {"cell": {"a": 8.087, "c": 13.82}, "sites": [["Rb", "2b", 0, 0, 0], ["Ba", "2c", "1/3", "2/3", 0.25], ["Pu", "2d", "2/3", "1/3", 0.25], ["Br", "12i", 0.0312, 0.3798, 0.6314]], "relaxed_in": "r²SCAN+U (U = 1 eV on Pu)", "starting_structure": "a calculated one from the Alexandria database"}, "ground_state": {"method": "r²SCAN+U", "program": "dft", "energy_above_hull_meV_per_atom": 44}, "notes_on_the_results": {"notes": ["The magnetic order is undecided, since the lowest states are too close to rank with confidence. One of them has opposed spins and no net moment, and the values are for another. The spins lie 8.1 Å or more apart and hardly couple, so they would be paramagnetic at all but the lowest temperatures.", "This is the lowest state found from nine collinear starts. With the full k-points, and relaxed only where that promised a gain, the best other state, in which the share of Pu–Pu pairs that are opposed is none at 8.07 Å and all at 8.33 Å, lies within 0.1 meV per Pu of it.", "An order of the f orbitals strains the crystal by up to 0.3% and shifts atoms by up to 0.02 Å, which is averaged out in the structure that is given.", "The electrons with a U may settle in several states, and this is the lowest that a search found in this cell. The orbitals with a U have less symmetry than the starting structure, and the atoms were free to follow. A run that starts from free atoms' orbitals, with high parallel spins, ends instead in a metal. That lies 56 meV per atom above the lowest state that a search of the orbitals finds, with both on a starting guess that a learned potential had relaxed and DFT hadn't."]}}